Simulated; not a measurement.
{"series": "added N (1/2 for each (1×1) cell), on bare bcc (110) faces of the class: metal", "what_changes": "the material, and with it the slab's cell and thickness", "about": "These values are gathered from the members' own records, and the series may have further members that aren't given here. A pair of members is compared in the methods that have both. The methods disagree on it if two put it in opposite orders, each by more than any stated margin, and it's otherwise too close to tell if one is within that margin. Signs are counted likewise. A percentage is null where the mean size is within the margin. Agreement between methods doesn't show that they're right.", "quantities": [{"quantity": "the mean energy of 1/2 N₂(g) → N(surface), in eV", "methods_and_checks": ["r²SCAN+rVV10, on the lowest structures that a search on learned potentials and DFT's relaxations found. A mean or a change counts from the starting surface. RPBE and rev-vdW-DF2 are single points on the r²SCAN+rVV10 structures and lattice, and of those only rev-vdW-DF2 has dispersion. The cell keeps the untreated lattice, so a modified layer can be strained. Energies have no zero-point, thermal or spin–orbit terms, and none is a barrier. Against measurements, r²SCAN+rVV10 overbound atoms on metals by a mean 12% of their bonds (28% for halogens), where RPBE erred by 5%, and its shifts of levels were off by 38%. Both missed our marks."], "members": [{"member": "bare Mo(110), at 7.2 per nm²", "note": "The added atoms lie on the surface, and break none of its back bonds.", "r²SCAN+rVV10": -1.92, "RPBE": -1.32, "rev-vdW-DF2": -1.77}, {"member": "bare Nb(110), at 6.5 per nm²", "note": "Back bonds broken in the cell: 2. Added atoms that lie beneath a neighbour: 0. New bonds among the surface's own atoms: 4 Nb–Nb.", "r²SCAN+rVV10": -2.95, "RPBE": -2.14, "rev-vdW-DF2": -2.68}, {"member": "bare W(110), at 7.1 per nm²", "note": "The added atoms lie on the surface, and break none of its back bonds.", "r²SCAN+rVV10": -2.02, "RPBE": -1.39, "rev-vdW-DF2": -1.85}], "agreement": {"margin": 0.03, "all methods": {"on_each_member's_sign": {"agree": 3, "disagree": 0}, "on_each_pair's_order": {"agree": 3, "disagree": 0}}, "RPBE against r²SCAN+rVV10": {"on_each_member's_sign": {"agree": 3, "disagree": 0}, "on_each_pair's_order": {"agree": 3, "disagree": 0}, "mean_difference": 0.68, "mean_absolute_difference_as_percent_of_the_mean_size": 29.6, "mean_absolute_difference_in_changes_between_members_as_percent_of_their_mean_size": 20.4}, "rev-vdW-DF2 against r²SCAN+rVV10": {"on_each_member's_sign": {"agree": 3, "disagree": 0}, "on_each_pair's_order": {"agree": 3, "disagree": 0}, "mean_difference": 0.197, "mean_absolute_difference_as_percent_of_the_mean_size": 8.6, "mean_absolute_difference_in_changes_between_members_as_percent_of_their_mean_size": 11.7}}}, {"quantity": "the change of the work function, in eV", "methods_and_checks": [{"for": ["bare Mo(110), at 7.2 per nm²", "bare W(110), at 7.1 per nm²"], "about": "r²SCAN+rVV10, on the lowest structures that a search on learned potentials and DFT's relaxations found. A mean or a change counts from the starting surface. RPBE and rev-vdW-DF2 are single points on the r²SCAN+rVV10 structures and lattice, and of those only rev-vdW-DF2 has dispersion. The cell keeps the untreated lattice, so a modified layer can be strained. Energies have no zero-point, thermal or spin–orbit terms, and none is a barrier. Against measurements, r²SCAN+rVV10 overbound atoms on metals by a mean 12% of their bonds (28% for halogens), where RPBE erred by 5%, and its shifts of levels were off by 38%. Both missed our marks."}, {"for": ["bare Nb(110), at 6.5 per nm²"], "about": "r²SCAN+rVV10, on the lowest structures that a search on learned potentials and DFT's relaxations found. A mean or a change counts from the starting surface. RPBE and rev-vdW-DF2 are single points on the r²SCAN+rVV10 structures and lattice, and of those only rev-vdW-DF2 has dispersion. The cell keeps the untreated lattice, so a modified layer can be strained. Energies have no zero-point, thermal or spin–orbit terms, and none is a barrier. Against measurements, r²SCAN+rVV10 overbound atoms on metals by a mean 12% of their bonds (28% for halogens), where RPBE erred by 5%, and its shifts of levels were off by 38%. Both missed our marks. A rebuilt layer's shift of levels depends on the structure that its search ended in, which all the methods share. In 76 such layers a second search moved it by a mean 22% (0.24 eV) in r²SCAN+rVV10, and by up to 2 eV, with a change of sign. It moved 78 plain overlayers' shifts by a mean 4%, and seven of those by 0.05 to 0.5 eV."}], "members": [{"member": "bare Mo(110), at 7.2 per nm²", "r²SCAN+rVV10": 0.5, "RPBE": 0.53, "rev-vdW-DF2": 0.55}, {"member": "bare Nb(110), at 6.5 per nm²", "r²SCAN+rVV10": -0.49, "RPBE": -0.44, "rev-vdW-DF2": -0.34}, {"member": "bare W(110), at 7.1 per nm²", "r²SCAN+rVV10": 0.43, "RPBE": 0.44, "rev-vdW-DF2": 0.48}], "agreement": {"margin": 0.03, "all methods": {"on_each_member's_sign": {"agree": 3, "disagree": 0}, "on_each_pair's_order": {"agree": 3, "disagree": 0}}, "RPBE against r²SCAN+rVV10": {"on_each_member's_sign": {"agree": 3, "disagree": 0}, "on_each_pair's_order": {"agree": 3, "disagree": 0}, "mean_difference": 0.03, "mean_absolute_difference_as_percent_of_the_mean_size": 6.3, "mean_absolute_difference_in_changes_between_members_as_percent_of_their_mean_size": 4.0}, "rev-vdW-DF2 against r²SCAN+rVV10": {"on_each_member's_sign": {"agree": 3, "disagree": 0}, "on_each_pair's_order": {"agree": 3, "disagree": 0}, "mean_difference": 0.0833, "mean_absolute_difference_as_percent_of_the_mean_size": 17.6, "mean_absolute_difference_in_changes_between_members_as_percent_of_their_mean_size": 10.1}}}]}